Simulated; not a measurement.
{"formula": "TiOBr", "space_group": "Pmmn", "property": "altermagnetism and spin splitting", "method": {"name": "r²SCAN+U+rVV10 (U = 1.4 eV on Ti)", "program": "dft", "known_error": "Its classing of a given order agreed with a second analysis for all 137 antiferromagnets in our tests, so it is as sure as the calculated order and structure."}, "notes": ["These values belong to the calculated collinear order, which may well not be the real one, and another order would have others.", "In the calculated order, spins are opposed in half of the Ti–Ti pairs at 3.20 Å and in all at 3.52 Å. The real crystal's pattern can be another.", "The remaining notes are on the crystal's structure and ground state.", "r²SCAN+U+rVV10 can choose the wrong magnetic order, or give one to a crystal that really has none.", "A U can give moments to a compound with one d electron that really has none, as it does the metal SrVO₃, and VO₂, whose ions really pair."], "structure": {"origin_choice": 2, "cell": {"a": 3.522, "b": 3.777, "c": 8.505}, "sites": [["Ti", "2a", 0.25, 0.25, 0.1106], ["O", "2b", 0.25, 0.75, 0.0495], ["Br", "2b", 0.25, 0.75, 0.6706]], "relaxed_in": "r²SCAN+U+rVV10 (U = 1.4 eV on Ti)", "starting_structure": "a measured one from the Crystallography Open Database"}, "values": {"is_altermagnet": false, "largest_spin_moment_within_a_sphere_μB": 0.68}, "ground_state": {"method": "r²SCAN+U+rVV10", "program": "dft", "energy_above_hull_meV_per_atom": 0, "magnetic_order": "antiferromagnetic"}, "notes_on_the_results": {"notes": ["It isn't an altermagnet, since a translation takes one spin's atoms to the other's, which makes the two spins' bands the same at every k-point. None of the orders that were searched is one."]}}